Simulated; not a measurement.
{"formula": "MgI2", "space_group": "P-3m1", "property": "lattice thermal conductivity", "of": {"temperature_K": 300}, "method": {"name": "the phonons' Boltzmann equation with three-phonon, four-phonon and isotope scattering, and wave-like tunnelling between branches, on forces from r²SCAN+rVV10", "program": "The DFT code, phono3py 4.13 and FourPhonon 1.3, with our own scripts for the force constants", "known_error": "In our test of r²SCAN+rVV10 near 300 K on 14 crystals of layers or chains, and none of molecules, it was typically a factor of 1.4 from the measured value, and mostly too high."}, "notes": ["The conductivity is a mean over directions, for the perfect lattice as it is at 0 K, whether or not that survives to this temperature.", "The force constants were fitted to the forces in 96 randomly displaced supercells, with Born charges found by perturbation theory with r²SCAN.", "Across weak bonds the value is the least sure: in three layered crystals, other random supercells moved it by 11 to 24%, and the ratio of the best direction to the worst by up to 37%.", "The strongest bonds set the cubic forces' share, which says little of a loosely held atom.", "The carriers' medians are weighted by the heat that each mode carries, and that of the free path needn't be the product of the other two. These medians follow whichever modes still carry the heat, so more scattering can raise them.", "The carriers' speed along a direction is only its part that way, and the figures that name no direction are of the mean.", "Branches are counted from the lowest at each wavevector.", "The phonons' mesh has 5,733 wavevectors, and a listed mode's share of the heat is that of all its equivalent wavevectors together. The modes nearest Γ also stand for the longer waves that the mesh misses, so their shares, and those of the lowest frequencies, depend on the mesh.", "Tunnelling between branches is in the conductivity, and is left out of the shares of the heat and of the medians.", "Wavevectors q are in the reciprocal axes of the conventional cell.", "The values leave out spin–orbit coupling.", "The remaining notes are on the crystal's structure and ground state.", "The gap of a halide in r²SCAN+rVV10 is typically 25 to 35% too narrow, by our tests.", "With spin–orbit coupling a gap in r²SCAN+rVV10 is usually too narrow, so it needn't be nearer the real one than the gap without."], "caution": "Some of these results are doubtful; see the notes after them.", "structure": {"cell": {"a": 4.154, "c": 6.881}, "sites": [["Mg", "1a", 0, 0, 0], ["I", "2d", "1/3", "2/3", 0.2425]], "relaxed_in": "r²SCAN+rVV10", "starting_structure": "a measured one from the Crystallography Open Database"}, "values": {"conductivity_W_per_m_K": 2.7, "conductivity_by_axis_W_per_m_K": {"a": 3.8, "b": 3.8, "c": 0.71}, "isotopically_pure_conductivity_W_per_m_K": 2.7, "conductivity_in_100_nm_grains_W_per_m_K": 2.2, "conductivity_by_axis_within_one_100_nm_grain_W_per_m_K": {"a": 3.0, "b": 3.0, "c": 0.46}, "frequency_below_which_heat_is_carried_in_100_nm_grains_cm-1": {"50%": 50, "90%": 86}, "percent_of_heat_by_the_lowest_three_branches_in_100_nm_grains": 83, "lattice_thermal_diffusivity_mm2_per_s": 2.3, "isochoric_heat_capacity_MJ_per_m3_K": 1.17, "heat_carriers": {"median_free_path_nm": 17, "median_speed_km_per_s": 1.6, "median_lifetime_ps": 10.0, "percent_of_heat_capacity_that_carries_half_the_heat": 5.6}, "heat_carriers_along_the_best_direction": {"median_speed_km_per_s": 1.4, "median_lifetime_ps": 9.5, "percent_of_heat_capacity_that_carries_half_the_heat": 3.8}, "heat_carriers_along_the_worst_direction": {"median_speed_km_per_s": 1.2, "median_lifetime_ps": 25, "percent_of_heat_capacity_that_carries_half_the_heat": 0.26}, "frequency_below_which_heat_is_carried_cm-1": {"50%": 46, "90%": 85}, "percent_of_heat_by_frequency_cm-1": {"0 to 10": 6, "10 to 20": 13, "20 to 30": 12, "30 to 40": 11, "40 to 50": 15, "50 to 60": 17, "60 to 70": 10, "70 to 80": 5, "80 to 90": 5, "90 to 100": 2, "over 100": 4}, "percent_of_heat_by_branch": {"1": 30, "2": 28, "3": 28, "4": 6, "5": 4, "6": 0, "7 to 9": 4}, "modes_that_carry_the_most_heat": [{"branch": 3, "at": "q = (1/21, 0, 0)", "equivalent_wavevectors": 6, "frequency_cm-1": 15, "speed_km_per_s": 3.3, "lifetime_ps": 67, "percent_of_heat": 2.3}, {"branch": 3, "at": "q = (1/21, 0, 1/13)", "equivalent_wavevectors": 6, "frequency_cm-1": 15, "speed_km_per_s": 3.1, "lifetime_ps": 71, "percent_of_heat": 1.8}, {"branch": 2, "at": "q = (1/21, 0, 0)", "equivalent_wavevectors": 6, "frequency_cm-1": 9, "speed_km_per_s": 2.0, "lifetime_ps": 110, "percent_of_heat": 1.4}, {"branch": 2, "at": "q = (0, 1/21, 1/13)", "equivalent_wavevectors": 6, "frequency_cm-1": 9, "speed_km_per_s": 1.8, "lifetime_ps": 130, "percent_of_heat": 1.1}, {"branch": 3, "at": "q = (0, 0, 1/13)", "equivalent_wavevectors": 2, "frequency_cm-1": 8, "speed_km_per_s": 2.2, "lifetime_ps": 240, "percent_of_heat": 1.1}, {"branch": 3, "at": "q = (0, 1/21, 1/13)", "equivalent_wavevectors": 6, "frequency_cm-1": 16, "speed_km_per_s": 3.1, "lifetime_ps": 38, "percent_of_heat": 1.0}, {"branch": 1, "at": "q = (0, 1/21, 1/13)", "equivalent_wavevectors": 6, "frequency_cm-1": 9, "speed_km_per_s": 1.7, "lifetime_ps": 110, "percent_of_heat": 0.8}, {"branch": 3, "at": "q = (1/21, 1/21, 1/13)", "equivalent_wavevectors": 12, "frequency_cm-1": 26, "speed_km_per_s": 3.1, "lifetime_ps": 17, "percent_of_heat": 0.7}], "heat_capacity_weighted_anharmonic_linewidth_percent_of_frequency": 6.5, "cubic_forces_at_classical_thermal_displacements_percent_of_harmonic": 21, "four_phonon_percent_of_heat_carrying_phonons_scattering": 11, "tunnelling_percent_of_conductivity": 3}, "ground_state": {"method": "r²SCAN+rVV10", "program": "dft", "energy_above_hull_meV_per_atom": 0, "magnetic_order": "none"}, "notes_on_the_results": {"notes": ["The conductivity would be 14% higher without four-phonon scattering, and 7% lower in the relaxation-time approximation.", "Our own correction for the longest sound waves, which phono3py's mesh samples poorly, gives 5% of the conductivity.", "The grains' walls are taken to scatter every phonon. The conductivity in grains includes 0.08 W/(m K) of tunnelling, which was calculated again with the walls' scattering added to the modes' widths. The values by axis within one grain include tunnelling.", "By the fitted force constants, the lowest optical mode at Γ is 67 cm⁻¹, moving the atoms mostly perpendicular to c, with 100% of its kinetic energy on I; and the lowest mode of the waves that double the cell, at A, is 19 cm⁻¹, moving the atoms mostly perpendicular to c, with 91% of its kinetic energy on I. Under 40 cm⁻¹ the fit can be off by tens of cm⁻¹, and can hide a weak instability. A mode can be low because its atoms are heavy, so these shares needn't show which atom is held most loosely.", "At 300 K its phonons are strongly damped. Heat then also shifts their frequencies, which is left out, and can change the value by a third or more.", "A separate calculation of its harmonic spectrum, by frozen waves, found no imaginary mode at its own wavevectors."]}, "run_times": {"this_property": ["Drawing of randomly displaced supercells: 1 s on 4 vCPUs (Intel Xeon).", "r²SCAN+rVV10 single point, 76 runs: from 9 s (18 atoms, 6 k-points) to 24 s (30 atoms, 4 k-points) on 4 vCPUs (AMD EPYC), summing to 19 min.", "r²SCAN+rVV10 single point, 24 runs: from 7 s (30 atoms, 6 k-points) to 17 s (27 atoms, 20 k-points) on 16 vCPUs (AMD EPYC), summing to 4.2 min.", "r²SCAN DFPT permittivity and Born charges with their ground state (3 atoms, 144 k-points, further k-points of its own for the field's response): 12 s on 4 vCPUs (AMD EPYC).", "phono3py and FourPhonon, phonon Boltzmann transport with three-phonon scattering and randomly sampled four-phonon processes, after a fit of force constants to given forces (3 atoms, 5,733 three-phonon q-points): 7.3 min on 16 vCPUs (AMD EPYC).", "Together these used 4.3 vCPU-hours."]}}